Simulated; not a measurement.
{"formula": "CsMn2SbCl8", "space_group": "R32", "property": "magnetic ground state among collinear orders", "method": {"name": "r²SCAN+U+rVV10 (U = 1.7 eV on Mn)", "program": "dft", "known_error": "On oxides and halides with a U in our tests, it told rightly whether a magnet has a net moment or is an antiferromagnet in 158 of 184, missed measured ordered moments by 0.3 μB on average, and gave an order to 10 of 11 that really have none. Its competing phases and elements may have used any of our builds. Put on one zero, their energies agreed within 0.13 meV per atom in nine of ten, but about one magnetic run in fifty ended in another state."}, "notes": ["The moments are spins alone, and a site's is that within a sphere whose radius is about 0.4 of its atom's shortest bond.", "A label such as Cl1 counts that element's sites, in the structure's order.", "The values with spin–orbit coupling rest on a further run, with no atom moved and the spins started along c. All the others leave it out.", "In our tests on five chlorides and bromides, the gap in r²SCAN with a U was up to 1.5 eV too narrow.", "With spin–orbit coupling a gap in r²SCAN+U+rVV10 is usually too narrow, so it needn't be nearer the real one than the gap without."], "caution": "Some of these results are doubtful; see the notes after them.", "values": {"magnetic_order": "antiferromagnetic", "kind_of_order_is_decided_in_this_method": true, "net_moment_μB_per_formula_unit": 0.0, "site_moments_μB": {"Mn": [4.25, -4.25], "Cl1": [0.04, -0.04]}, "with_spin_orbit": {"sizes_of_spin_moments_μB": {"Mn": 4.25}}, "without_it_on_the_same_k_points": {"sizes_of_spin_moments_μB": {"Mn": 4.25}}, "list_of_orders": [{"order": "spins opposed in none of the Mn–Mn pairs at 5.98 Å and all at 6.23 Å", "energy_meV_per_magnetic_atom": -2.8}, {"order": "the ground state's order (spins opposed in all of the Mn–Mn pairs at 5.98 Å and all at 6.23 Å)", "energy_meV_per_magnetic_atom": -2.8}, {"order": "spins opposed in 2/3 of the Mn–Mn pairs at 5.98 Å and 2/3 at 6.23 Å", "energy_meV_per_magnetic_atom": -1.9}, {"order": "spins opposed in 1/3 of the Mn–Mn pairs at 5.98 Å and 2/3 at 6.23 Å", "energy_meV_per_magnetic_atom": -1.9}, {"order": "parallel spins", "energy_meV_per_magnetic_atom": 0}]}, "structure": {"cell": {"a": 6.352, "c": 29.267}, "sites": [["Cs", "3a", 0, 0, 0], ["Mn", "6c", 0, 0, 0.2527], ["Sb", "3b", 0, 0, 0.5], ["Cl", "6c", 0, 0, 0.3307], ["Cl", "18f", 0.0238, 0.3362, 0.5586]], "relaxed_in": "r²SCAN+U+rVV10 (U = 1.7 eV on Mn)", "starting_structure": "a calculated one from the Alexandria database"}, "ground_state": {"method": "r²SCAN+U+rVV10", "program": "dft", "energy_above_hull_meV_per_atom": 134}, "notes_on_the_results": {"notes": ["By their coarse meshes of k-points, the list's energies can be several meV off.", "The crystal's relaxation moved far from the starting structure.", "Spins are opposed in all of the Mn–Mn pairs at 5.98 Å and in all at 6.23 Å. The spins form alternating (001) layers, 4.7 to 5.0 Å apart.", "This is the lowest state found from 13 collinear starts. The list's distances and energies, per Mn, are from rougher runs with fewer k-points, on the structure relaxed from parallel spins. With the full k-points, and relaxed only where that promised a gain, this state lies 2.8 meV per Mn below parallel spins. Relaxing this order promised next to no gain, so its structure is the one to which the parallel start relaxed. The list leaves out further states, from −1.6 up."]}}